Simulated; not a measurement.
{"material": "amorphous Sn₅₂In₃₈Zn₁₀ oxide", "nominal_atomic_percent": {"In": 14.02, "O": 63.1, "Sn": 19.19, "Zn": 3.69}, "how_its_cells_were_made": "The learned potential PET-MAD-S 1.6 cooled 6 melts of about 99 atoms (starting temperature 3400 to 3900 K) at 75 to 260 K/ps, with its pressure corrected to DFT's, to 45% of their starting temperature, and then to 300 K in a few ps. VASP, in r²SCAN+rVV10 without spin, then relaxed each glass's atoms and volume at 0 K. Springs kept the hot anions from pairing. So fast a quench leaves more disorder than a real glass has, and the composition may really crystallise or unmix.", "cells": 6, "density": {"method": "The volume that VASP's r²SCAN+rVV10 gave after the learned potential's quench.", "known_error": "It was 4% from the measured density (root mean square) in 45 oxide glasses and dense films.", "g_per_cm3": 6.64}, "thermal_conductivity": {"method": "Calculated by the harmonic theory of Allen and Feldman, in r²SCAN+rVV10 without spin, by our plane-wave PAW DFT code. That relaxed each cell's atoms again at its volume, to 0.003 eV/Å, and found its force constants by perturbation theory, at 500 eV and Γ. They were interpolated to 4×4×4 wavevectors, with the long-ranged forces of the Born charges. A mode's diffusivity sums its couplings to the others by the heat flux, and we gave that sum's delta function a Gaussian's standard deviation of 1 meV, which is four spacings of the lower half of the modes. The modes have Bose–Einstein statistics, and the structure is frozen at every temperature. Anharmonicity, the long free paths of sound waves, any electrons' heat and a film's interfaces are left out.", "known_error": "It usually reads low, and it failed its check on films. For about 55 bulk oxide glasses at room temperature, it gave a median 0.8 of the measured value, and 0.65 to 1.1 for eight in ten. About a quarter of those were measured as diffusivities, which we multiplied by our own heat capacities. For 19 oxide and nitride films the median was 0.8 too, but that range was 0.5 to 1.6, and it predicted the changes between one laboratory's films no better than assuming none. In–Zn and In–Ga–Zn oxides read 0.45 to 0.75, and no oxide of Hf or Zr could be checked. Other temperatures are nearly unchecked, and the cold values can be much lower still, as Si₃N₄'s was at 100 K.", "numerical_tests": "In tests on three to fourteen oxide cells each, other k-points, a higher cutoff or HSE06 moved the value at 300 K by under 2%. Twice the atoms moved Al₂O₃'s by 2%, and SiO₂'s by −1 ± 8%. VASP's force constants, with our own sum, agreed within 3% in two cells.", "cautions": ["Some of these results are doubtful; see the notes after them."], "at_300_k_w_per_m_k": 0.813, "its_standard_error_over_the_cells": 0.01, "by_cell_at_300_k_w_per_m_k": {"1": 0.83, "2": 0.8, "3": 0.763, "4": 0.801, "5": 0.84, "6": 0.846}, "thermal_diffusivity_at_300_k_mm2_per_s": 0.327, "by_temperature_w_per_m_k": {"100 K": 0.449, "150 K": 0.594, "200 K": 0.694, "250 K": 0.764, "300 K": 0.813, "400 K": 0.873, "500 K": 0.905, "600 K": 0.924}, "notes_on_the_results": {"cautions": ["In cell 1, some interpolated modes away from Γ are imaginary, and are left out."]}}, "minimum_thermal_conductivity": {"method": "Cahill and Pohl's formula, for comparison, with the speeds of sound from Voigt's averages of VASP's r²SCAN+rVV10 elastic constants. For those a learned potential proposed how the ions follow a strain.", "known_error": "For about 75 oxides and nitrides, the value at 300 K was a median 1.0 times the measured one, and 0.7 to 1.6 for eight in ten. Such cells' Young's moduli average about a fifth under the measured ones, so the speeds are probably a tenth low.", "longitudinal_and_transverse_speeds_km_per_s": [5.05, 2.56], "at_300_k_w_per_m_k": 0.92, "at_high_temperature_w_per_m_k": 1.0}, "thermodynamics": {"method": "Our harmonic sums over the same r²SCAN+rVV10 modes of our DFT code, at constant volume.", "known_error": "They weren't checked against measurements. They leave out anharmonicity, expansion, the glass transition and the configurational entropy.", "heat_capacity_j_per_g_k": {"100 K": 0.164, "150 K": 0.24, "200 K": 0.299, "250 K": 0.343, "300 K": 0.375, "400 K": 0.415, "500 K": 0.437, "600 K": 0.451}, "vibrational_entropy_at_300_k_j_per_k_and_mole_of_atoms": 21.1, "zero_point_energy_mev_per_atom": 64.7}, "vibrations": {"method": "Our sums over the same harmonic r²SCAN+rVV10 modes and Allen–Feldman diffusivities of our DFT code, with the cells pooled. A participation ratio is 1 where all atoms share a mode's energy equally.", "known_error": "They weren't checked against measurements. In four cells of various glasses, VASP's wavenumbers agreed within about 5 cm⁻¹ (root mean square). So small a cell describes the lowest band poorly, and overstates a localised mode's participation ratio.", "columns": ["per cent of the modes", "their mean diffusivity in mm²/s", "per cent of the conductivity at 300 K", "their mean participation ratio at Γ", "per cent of the infrared intensity at Γ, by the Born charges of every cell"], "by_wavenumber_per_cm": {"0 to 50": [1.8, 0.864, 6.2, 0.17, 0.4], "50 to 100": [8.3, 0.495, 16.1, 0.27, 1.2], "100 to 150": [11.1, 0.429, 18.4, 0.31, 2.3], "150 to 200": [9.9, 0.396, 14.7, 0.38, 4.1], "200 to 250": [9.2, 0.305, 10.2, 0.39, 6.9], "250 to 300": [8.0, 0.238, 6.5, 0.37, 8.7], "300 to 350": [6.1, 0.209, 4.1, 0.3, 8.5], "350 to 400": [5.5, 0.208, 3.5, 0.24, 10.7], "400 to 450": [6.3, 0.255, 4.5, 0.25, 14.3], "450 to 500": [6.6, 0.264, 4.5, 0.27, 11.7], "500 to 550": [6.4, 0.26, 4.0, 0.26, 10.9], "550 to 600": [5.8, 0.246, 3.1, 0.24, 6.8], "600 to 650": [5.2, 0.215, 2.2, 0.21, 6.2], "650 to 700": [4.5, 0.168, 1.3, 0.16, 3.3], "700 to 750": [3.6, 0.088, 0.5, 0.09, 2.6], "750 to 800": [1.3, 0.029, 0.1, 0.05, 0.9], "800 to 850": [0.3, 0.005, 0.0, 0.02, 0.3]}}, "dielectric_response": {"method": "Perturbation theory in r²SCAN+rVV10 by our DFT code, on a shifted 2×2×2 mesh, with the ions' part from the harmonic modes at Γ. One soft mode can dominate that part in a cell, so these are medians over every cell.", "known_error": "These weren't themselves checked against measurements. In 356 oxide cells both constants were a median 2% above those of a method in VASP, whose static constant erred by about 25% against measured oxides. That one was 1.6 to 1.8 times too high for five of nine films with much La or Zr, and only 0.4 to 0.6 of the four highest measured constants, those of Nb₂O₅, SrTa₂O₆, LaLuO₃ and a bismuth borate.", "electronic_dielectric_constant": 4.4, "static_dielectric_constant": 17.5, "mean_born_charges_e": {"In": 3.35, "O": -2.11, "Sn": 4.05, "Zn": 2.2}}, "notes_on_the_results": {"remarks": ["2 of the 6 melts showed Bragg peaks at first, and ended amorphous only when cooled again, faster."]}, "run_times": ["r²SCAN+rVV10 relaxation, perturbation theory with a field and Allen–Feldman sums in our DFT code, 6 runs (98 to 100 atoms): 643 to 734 s each on 16 vCPUs (AMD EPYC)."]}